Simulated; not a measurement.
{"formula": "C16H15N3O6", "space_group": "P1", "property": "electric field gradients and quadrupole couplings", "method": {"name": "r²SCAN+rVV10", "program": "dft", "known_error": "In our tests on 74 crystals, 83 quadrupole couplings of various elements lay typically 10% from the measured ones, and within 25% four times in five, though small ones can be far off."}, "notes": ["The gradients are for atoms at rest. Vzz is the tensor's principal value of largest size. A coupling is the size of eQVzz/h, for the isotope's tabulated quadrupole moment Q (Stone, IAEA, INDC(NDS)-0833, 2021). A site's number counts its element's sites in the structure's order.", "Our tests had no ²H, and no ¹⁴N in a molecule. Where water or a CH₃, NH₃ or NH₄ group turns, a measured coupling is an average, and can be far smaller."], "caution": "Some of these results are doubtful; see the notes after them.", "structure": {"cell": {"a": 4.638, "b": 7.862, "c": 9.889, "alpha": 81.68, "beta": 82.4, "gamma": 75.78}, "sites": [["C", "1a", 0, 0, 0], ["C", "1a", -0.0025, 0.7319, 0.1658], ["C", "1a", 0.0846, 0.8967, 0.1216], ["C", "1a", 0.4848, 0.851, 0.7382], ["C", "1a", 0.501, 0.1203, 0.5812], ["C", "1a", 0.5193, 0.5665, 0.8857], ["C", "1a", 0.5882, 0.7309, 0.8597], ["C", "1a", 0.6154, 0.4529, 0.0009], ["C", "1a", 0.7336, 0.0621, 0.4626], ["C", "1a", 0.7575, 0.0616, 0.7896], ["C", "1a", 0.7513, 0.7839, 0.9501], ["C", "1a", 0.7712, 0.5038, 0.0922], ["C", "1a", 0.8331, 0.9484, 0.9164], ["C", "1a", 0.8372, 0.6719, 0.0715], ["C", "1a", 0.9575, 0.5027, 0.3735], ["C", "1a", 0.9778, 0.5291, 0.5209], ["H", "1a", 0.0686, 0.1232, 0.9715], ["H", "1a", 0.0998, 0.3749, 0.3498], ["H", "1a", 0.1975, 0.6978, 0.3349], ["H", "1a", 0.2666, 0.6382, 0.5878], ["H", "1a", 0.2814, 0.1094, 0.5622], ["H", "1a", 0.3956, 0.5267, 0.815], ["H", "1a", 0.4924, 0.2559, 0.5958], ["H", "1a", 0.5396, 0.141, 0.2923], ["H", "1a", 0.5669, 0.3232, 0.0202], ["H", "1a", 0.7362, 0.9266, 0.4472], ["H", "1a", 0.7272, 0.505, 0.3603], ["H", "1a", 0.8137, 0.649, 0.5464], ["H", "1a", 0.8442, 0.4087, 0.1782], ["H", "1a", 0.955, 0.0632, 0.4879], ["H", "1a", 0.923, 0.4169, 0.5896], ["O", "1a", 0.2729, 0.5446, 0.5322], ["O", "1a", 0.305, 0.1147, 0.1588], ["O", "1a", 0.3197, 0.817, 0.663], ["O", "1a", 0.3559, 0.8801, 0.3055], ["O", "1a", 0.6788, 0.1783, 0.3406], ["O", "1a", 0.8417, 0.1984, 0.7537], ["N", "1a", 0.0628, 0.6454, 0.287], ["N", "1a", 0.2541, 0.9666, 0.199], ["N", "1a", 0.5782, 0.0075, 0.7089]], "relaxed_in": "r²SCAN+rVV10", "starting_structure": "a measured one from the Crystallography Open Database"}, "values": {"sites": {"C1": {"Vzz_1e21_V_per_m2": 3.86, "asymmetry": 0.31}, "C2": {"Vzz_1e21_V_per_m2": 2.78, "asymmetry": 0.56}, "C3": {"Vzz_1e21_V_per_m2": 2.84, "asymmetry": 0.22}, "C4": {"Vzz_1e21_V_per_m2": 3.25, "asymmetry": 0.67}, "C5": {"Vzz_1e21_V_per_m2": 3.95, "asymmetry": 0.37}, "C6": {"Vzz_1e21_V_per_m2": 3.98, "asymmetry": 0.08}, "C7": {"Vzz_1e21_V_per_m2": 1.76, "asymmetry": 0.76}, "C8": {"Vzz_1e21_V_per_m2": 3.04, "asymmetry": 0.05}, "C9": {"Vzz_1e21_V_per_m2": 3.49, "asymmetry": 0.36}, "C10": {"Vzz_1e21_V_per_m2": 3.13, "asymmetry": 0.83}, "C11": {"Vzz_1e21_V_per_m2": 3.06, "asymmetry": 0.12}, "C12": {"Vzz_1e21_V_per_m2": 3.82, "asymmetry": 0.28}, "C13": {"Vzz_1e21_V_per_m2": 1.31, "asymmetry": 0.76}, "C14": {"Vzz_1e21_V_per_m2": 1.6, "asymmetry": 0.86}, "C15": {"Vzz_1e21_V_per_m2": 3.63, "asymmetry": 0.19}, "C16": {"Vzz_1e21_V_per_m2": 3.66, "asymmetry": 0.42}, "H1": {"Vzz_1e21_V_per_m2": 2.83, "asymmetry": 0.01, "isotope": "2H", "quadrupole_coupling_size_MHz": 0.196, "highest_NQR_line_MHz": 0.147}, "H2": {"Vzz_1e21_V_per_m2": 2.64, "asymmetry": 0.07, "isotope": "2H", "quadrupole_coupling_size_MHz": 0.183, "highest_NQR_line_MHz": 0.14}, "H3": {"Vzz_1e21_V_per_m2": 2.9, "asymmetry": 0.17, "isotope": "2H", "quadrupole_coupling_size_MHz": 0.2, "highest_NQR_line_MHz": 0.159}, "H4": {"Vzz_1e21_V_per_m2": 3.64, "asymmetry": 0.15, "isotope": "2H", "quadrupole_coupling_size_MHz": 0.251, "highest_NQR_line_MHz": 0.198}, "H5": {"Vzz_1e21_V_per_m2": 2.82, "asymmetry": 0.08, "isotope": "2H", "quadrupole_coupling_size_MHz": 0.195, "highest_NQR_line_MHz": 0.15}, "H6": {"Vzz_1e21_V_per_m2": 2.83, "asymmetry": 0.04, "isotope": "2H", "quadrupole_coupling_size_MHz": 0.196, "highest_NQR_line_MHz": 0.149}, "H7": {"Vzz_1e21_V_per_m2": 2.64, "asymmetry": 0.07, "isotope": "2H", "quadrupole_coupling_size_MHz": 0.182, "highest_NQR_line_MHz": 0.14}, "H8": {"Vzz_1e21_V_per_m2": 3.75, "asymmetry": 0.14, "isotope": "2H", "quadrupole_coupling_size_MHz": 0.259, "highest_NQR_line_MHz": 0.203}, "H9": {"Vzz_1e21_V_per_m2": 2.85, "asymmetry": 0.06, "isotope": "2H", "quadrupole_coupling_size_MHz": 0.197, "highest_NQR_line_MHz": 0.151}, "H10": {"Vzz_1e21_V_per_m2": 2.67, "asymmetry": 0.08, "isotope": "2H", "quadrupole_coupling_size_MHz": 0.185, "highest_NQR_line_MHz": 0.142}, "H11": {"Vzz_1e21_V_per_m2": 2.69, "asymmetry": 0.06, "isotope": "2H", "quadrupole_coupling_size_MHz": 0.186, "highest_NQR_line_MHz": 0.142}, "H12": {"Vzz_1e21_V_per_m2": 2.68, "asymmetry": 0.06, "isotope": "2H", "quadrupole_coupling_size_MHz": 0.185, "highest_NQR_line_MHz": 0.142}, "H13": {"Vzz_1e21_V_per_m2": 2.8, "asymmetry": 0.07, "isotope": "2H", "quadrupole_coupling_size_MHz": 0.194, "highest_NQR_line_MHz": 0.149}, "H14": {"Vzz_1e21_V_per_m2": 2.76, "asymmetry": 0.07, "isotope": "2H", "quadrupole_coupling_size_MHz": 0.19, "highest_NQR_line_MHz": 0.146}, "H15": {"Vzz_1e21_V_per_m2": 2.56, "asymmetry": 0.05, "isotope": "2H", "quadrupole_coupling_size_MHz": 0.177, "highest_NQR_line_MHz": 0.135}, "O1": {"Vzz_1e21_V_per_m2": 16.2, "asymmetry": 0.96, "isotope": "17O", "quadrupole_coupling_size_MHz": 10.0, "highest_NQR_line_MHz": 2.67}, "O2": {"Vzz_1e21_V_per_m2": 20.0, "asymmetry": 0.96, "isotope": "17O", "quadrupole_coupling_size_MHz": 12.4, "highest_NQR_line_MHz": 3.3}, "O3": {"Vzz_1e21_V_per_m2": -15.1, "asymmetry": 0.28, "isotope": "17O", "quadrupole_coupling_size_MHz": 9.36, "highest_NQR_line_MHz": 2.77}, "O4": {"Vzz_1e21_V_per_m2": -20.4, "asymmetry": 0.97, "isotope": "17O", "quadrupole_coupling_size_MHz": 12.6, "highest_NQR_line_MHz": 3.36}, "O5": {"Vzz_1e21_V_per_m2": -16.3, "asymmetry": 0.99, "isotope": "17O", "quadrupole_coupling_size_MHz": 10.1, "highest_NQR_line_MHz": 2.67}, "O6": {"Vzz_1e21_V_per_m2": -15.4, "asymmetry": 0.11, "isotope": "17O", "quadrupole_coupling_size_MHz": 9.51, "highest_NQR_line_MHz": 2.85}, "N1": {"Vzz_1e21_V_per_m2": 4.73, "asymmetry": 0.99, "isotope": "14N", "quadrupole_coupling_size_MHz": 2.34, "highest_NQR_line_MHz": 2.33}, "N2": {"Vzz_1e21_V_per_m2": 1.97, "asymmetry": 0.76, "Vzz_axis": "at 31° to its shortest bond (to O)", "isotope": "14N", "quadrupole_coupling_size_MHz": 0.973, "highest_NQR_line_MHz": 0.915}, "N3": {"Vzz_1e21_V_per_m2": -6.08, "asymmetry": 0.05, "Vzz_axis": "at 89° to its shortest bond (to C)", "isotope": "14N", "quadrupole_coupling_size_MHz": 3.0, "highest_NQR_line_MHz": 2.29}}}, "ground_state": {"method": "r²SCAN+rVV10", "program": "dft", "energy_above_hull_meV_per_atom": 278, "magnetic_order": "none"}, "notes_on_the_results": {"notes": ["By Löwdin's projections, N1's p orbital along the axis of Vzz holds 1.17 electrons, and the two across it 1.42 each on average; N2's p orbital along the axis of Vzz holds 0.97 electrons, and the two across it 1.16 each on average; N3's p orbital along the axis of Vzz holds 1.51 electrons, and the two across it 1.20 each on average. These counts move charge from anions to cations, so they compare only between sites with like neighbours, and to about 0.03 electron. In our tests such counts followed large changes of a gradient, but not always those of about 10%.", "Where the asymmetry is near 1, Vzz's sign and axis say little.", "The remaining notes are on the crystal's structure and ground state.", "In our tests on crystals of molecules, so narrow a gap in r²SCAN+rVV10 was typically 25 to 40% narrower than HSE06's, which may itself be too narrow."]}, "run_times": {"this_property": ["r²SCAN+rVV10 single point with electric field gradients (40 atoms, 120 k-points): 27 s on 16 vCPUs (AMD EPYC).", "r²SCAN+rVV10 single point (40 atoms, 120 k-points): 42 s on 16 vCPUs (AMD EPYC).", "Together these used 18 vCPU-minutes."]}}